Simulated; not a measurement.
{"formula": "MnPd5Au2", "space_group": "I4/mmm", "property": "magnetocrystalline anisotropy and orbital moments", "method": {"name": "r²SCAN with spin–orbit coupling, in the projected form, by second variation, summed by tetrahedra", "program": "dft", "known_error": "On 20 ferromagnetic metals in our tests, given their measured structures and orders, it had the measured easy direction for 16 and the anisotropy constant within a factor of two for 10, but another order can reverse its sign. r²SCAN has no unique form for spins that can tilt. On 60 random magnets with small cells, in the DFT code but with smearing, older PAW data and coarser k-meshes, the spin–orbit part in its multicollinear form, which we trust less, differed from the projected form's by a median of 21%, and had the other sign for 6. In the projected form, second variation came within 10% of self-consistent runs for 56 of the 58 of those that had both."}, "notes": ["In the calculated order, spins are opposed in half of the Mn–Mn pairs at 5.58 Å and in all at 5.64 Å. The real crystal's pattern can be another.", "With so heavy an element, second variation can be a third off a self-consistent result.", "The anisotropy is for 0 K, and includes the dipolar energy. We haven't tested the orbital moments against measurements.", "An element's sites are numbered as they come in the structure.", "The remaining notes are on the crystal's structure and ground state.", "r²SCAN can give a metal moments that are too large, or that the real one lacks, and can choose the wrong order."], "structure": {"cell": {"a": 5.639, "c": 7.819}, "sites": [["Mn", "2a", 0, 0, 0], ["Pd", "2b", 0, 0, 0.5], ["Pd", "8f", 0.25, 0.25, 0.25], ["Au", "4c", 0, 0.5, 0]], "relaxed_in": "r²SCAN", "starting_structure": "a calculated one from the Alexandria database"}, "values": {"anisotropy_constant_MJ_per_m3": 0.14, "anisotropy_energy_meV_per_magnetic_atom": 0.11, "easy_axis": "c", "hard_axis": "[1 −1 0]", "direction_is_clear_of_the_k_point_error": true, "orbital_moments_μB": {"spins along c": {"Mn": 0.013, "Pd1": 0.005}, "spins along [110]": {"Mn": 0.019, "Pd1": 0.005}}}, "ground_state": {"method": "r²SCAN", "program": "dft", "energy_above_hull_meV_per_atom": 7, "magnetic_order": "antiferromagnetic"}, "notes_on_the_results": {"notes": ["Spin–orbit coupling is added to the collinear state by second variation. In r²SCAN the spin moments within atomic spheres are Mn ±4.32; Pd2 ±0.05 and 0.00 μB.", "The easiest direction is c. Spins along [110] cost 0.106 meV per magnetic atom more, and along [1 −1 0], the hardest, 0.243. The barrier between the first two is K = 0.137 MJ/m³, to within about 0.012 from the k-points and how they are summed. The order has less symmetry than the crystal, and this is for the domain whose spins are reversed by the shortest step along [1 −1 1] and kept by that along [111].", "In meV per magnetic atom, the energy along [110] less that along c is made of +0.114 from spin–orbit coupling in second variation with smearing, −0.007 from removing the smearing and +0.000 from the dipolar fields between the atoms (without a sample's shape). Half the change in each element's spin–orbit energy is Mn +0.066, Pd −0.126, Au +0.144. That splits what two elements cause together equally between them, and would add up to the first part if second order were exact.", "Orbital moments are means over a site's atoms, projected on orthogonalised (Löwdin) atomic orbitals, in second variation, and positive where parallel to the atom's spin.", "The dipolar part is summed over the spin density of the run without spin–orbit coupling. It leaves out each atom's field on itself, taking an atom to be all the points that lie nearest to it. With touching spheres as the atoms, it would be −0.001 meV per magnetic atom, in place of +0.000.", "In its projected form, r²SCAN sees the spin density only along the direction that is being tested, so a tilt of the spins away from that direction has no exchange field.", "The finest k-mesh has 1,960 points. The directions' energies are summed on it by tetrahedra, which have no smearing but converge more slowly with the k-mesh. The density, the spin and orbital moments and the elements' shares have a Gaussian smearing of 0.1 eV. The PAW data and the cutoff, of 528 eV, are the defaults of the DFT code.", "The remaining notes are on the crystal's structure and ground state.", "The crystal lies 7 meV per atom above another structure of this formula, one built by analogy with a form of Mg₂MnPd₅, in space group Pbam."]}, "run_times": {"this_property": ["r²SCAN single point (16 atoms, 245 k-points, spin-polarised): 41 s on 8 vCPUs (Intel Xeon).", "NumPy and SciPy, dipolar sum over the spin density: 8 s on 8 vCPUs (Intel Xeon).", "r²SCAN single point with force-theorem magnetic anisotropy, continued from the converged state (16 atoms, 245 k-points, 1,960-point k-mesh for the non-self-consistent bands, spin-polarised): 8.6 min on 8 vCPUs (Intel Xeon).", "Together these used 75 vCPU-minutes."]}}